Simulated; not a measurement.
{"formula": "Gd2Mn3Sb4S12", "space_group": "P-1", "property": "Mössbauer parameters", "of": {"nucleus": "121Sb"}, "method": {"name": "r²SCAN", "program": "dft", "known_error": "In our tests its isomer shifts missed 16 measured ones by 0.5 mm/s on average, and its quadrupole couplings missed 83 measured ones of various elements, three of them Sb's, by 10% in the median."}, "notes": ["The parameters are for atoms at rest. Velocities are for the γ ray of 37.13 keV. The coupling is eQVzz, for the ground level's tabulated quadrupole moment Q of −543 mb (Stone, IAEA, INDC(NDS)-0833, 2021). A site's number counts its element's sites in the structure's order.", "The hyperfine field rests on the calculated magnetic order, leaves out its orbital and dipolar parts, and isn't given as a value. At Sb in Pd₂MnSb it was 15% too large (Phys. Rev. C 13, OSTI 7362589).", "The isomer shift is against InSb, from the density at the nucleus by a straight line that is fitted to the measured shifts of 16 sites. In our tests that line put InSb itself at +0.47 mm/s, and not at zero. How well it ranks similar crystals hasn't been tested.", "Spin–orbit coupling is left out, which can move the gradients at and beside Gd and Sb. In our tests it moved some heavy elements' by next to nothing, and Bi's in Bi₂Se₃ by over half.", "The gradients are those of the magnetic state, whose order, uneven filling of the orbitals or slight distortion can give a site a gradient or an asymmetry that the structure's symmetry forbids.", "The remaining notes are on the crystal's structure and ground state.", "A non-collinear magnetic order, of which none was calculated, may be lower.", "r²SCAN can choose the wrong magnetic order, or give one to a crystal that really has none."], "caution": "The crystal's structure or ground state is in some doubt; see the notes after the results.", "structure": {"cell": {"a": 3.862, "b": 10.185, "c": 12.117, "alpha": 93.62, "beta": 98.57, "gamma": 100.64}, "sites": [["Gd", "2i", 0.1138, 0.3468, 0.8625], ["Mn", "1a", 0, 0, 0], ["Mn", "2i", 0.2226, 0.9935, 0.3819], ["Sb", "2i", 0.2822, 0.7343, 0.8205], ["Sb", "2i", 0.4873, 0.3355, 0.5529], ["S", "2i", 0.0819, 0.4714, 0.6542], ["S", "2i", 0.1379, 0.0859, 0.1962], ["S", "2i", 0.1863, 0.8616, 0.544], ["S", "2i", 0.2685, 0.4446, 0.1008], ["S", "2i", 0.4173, 0.8174, 0.0249], ["S", "2i", 0.479, 0.198, 0.7136]], "relaxed_in": "r²SCAN", "starting_structure": "a measured one from the Crystallography Open Database"}, "values": {"sites": {"Sb1": {"isomer_shift_mm_per_s": -7.12, "quadrupole_coupling_mm_per_s": 6.71, "Vzz_1e21_V_per_m2": -15.3, "asymmetry": 0.22, "Vzz_axis": "towards a neighbouring S", "contact_hyperfine_field_T": null}, "Sb2": {"isomer_shift_mm_per_s": -5.79, "quadrupole_coupling_mm_per_s": 8.59, "Vzz_1e21_V_per_m2": -19.6, "asymmetry": 0.19, "Vzz_axis": "at 25° to its shortest bond (to S)", "contact_hyperfine_field_T": null}}, "mean_isomer_shift_mm_per_s": -6.46}, "ground_state": {"method": "r²SCAN", "program": "dft", "energy_above_hull_meV_per_atom": 14, "magnetic_order": "antiferromagnetic"}, "notes_on_the_results": {"notes": ["At Sb1 the calculation gives a contact hyperfine field of size 1.2 T.", "At Sb2 the calculation gives a contact hyperfine field of zero.", "By Löwdin's projections, Sb1's valence shell holds 1.89 s and 2.29 p electrons, of which the p orbital along the axis of Vzz holds 0.83 electrons, and the two across it 0.73 each on average; Sb2's valence shell holds 1.85 s and 2.38 p electrons, of which the p orbital along the axis of Vzz holds 0.89 electrons, and the two across it 0.75 each on average. These counts move charge from anions to cations, so they compare only between sites with like neighbours, and to about 0.03 electron. In our tests an imbalance of under 0.2 electron followed the gradient poorly. In a few test crystals an s electron was worth about −19 mm/s of shift, and a p electron +1.", "The remaining notes are on the crystal's structure and ground state.", "The crystal's relaxation began in space group C2/m with 21 atoms in the primitive cell, and didn't keep that symmetry.", "Without a U, the gap in r²SCAN of a compound with moments on an open d shell can be several times too narrow."]}, "run_times": {"this_property": ["r²SCAN single point with electric field gradients (42 atoms, 48 k-points, spin-polarised): 1.7 min on 16 vCPUs (AMD EPYC).", "r²SCAN single point (42 atoms, 48 k-points, spin-polarised): 2.9 min on 16 vCPUs (AMD EPYC).", "Together these used 73 vCPU-minutes."]}}